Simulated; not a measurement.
{"formula": "Zn3(BO3)(PO4)", "space_group": "Cm", "property": "Seebeck coefficient against doping and temperature", "of": {"carriers": "holes"}, "method": {"name": "Boltzmann equation at a constant relaxation time, on r²SCAN's bands with spin–orbit coupling", "program": "The DFT code and BoltzTraP2 26.3.1"}, "notes": ["BoltzTraP2 interpolated the bands from 238 k-points that symmetry leaves distinct, and misses further points near the edges by about 1 meV.", "Each mass is that of one parabolic band with as many holes and the same conductivity or Seebeck coefficient.", "The values without an axis are for grains of all orientations side by side. In so low a symmetry the axes are the conductivity's principal ones, which are found anew at each doping and temperature.", "While one sign of carrier conducts, the coefficient depends on how the relaxation time changes with energy, and not on its length. The second set of values has scattering in proportion to the density of states, which in doped crystals missed measurements by more, nearly always falling short, and sometimes had the wrong sign.", "The highest power factor is sought among the dopings of 10¹⁷ to 10²¹ per cm³ that give the coefficient the carriers' own sign, and leave the Fermi level within 0.5 eV of the gap.", "Doping only moves the Fermi level in the static crystal's bands, which is crude at 10²¹ per cm³. Phonon drag and polarons are left out, and whether the crystal can be so doped or so heated isn't calculated.", "The remaining notes are on the crystal's structure and ground state.", "The gap in r²SCAN is typically 20 to 30% too narrow, by our tests."], "caution": "Some of these results are doubtful; see the notes after them.", "values": {"net_doping_per_cm3": [1e+18, 1e+19, 1e+20, 1e+21], "seebeck_coefficient_microvolt_per_K": {"300 K": [687, 489, 294, 112], "600 K": [754, 555, 357, 160], "900 K": [788, 589, 391, 193]}, "seebeck_coefficient_with_scattering_by_density_of_states_microvolt_per_K": {"300 K": [610, 412, 220, 60], "600 K": [705, 507, 310, 121], "900 K": [754, 555, 358, 164]}, "seebeck_coefficient_by_axis_microvolt_per_K": {"best conducting": {"300 K": [691, 492, 297, 113], "600 K": [749, 550, 352, 152], "900 K": [775, 577, 378, 177]}, "second": {"300 K": [680, 482, 287, 108], "600 K": [748, 550, 352, 155], "900 K": [782, 583, 385, 186]}, "third": {"300 K": [686, 488, 292, 114], "600 K": [784, 585, 388, 203], "900 K": [840, 641, 444, 251]}}, "conductivity_over_relaxation_time_1e18_per_ohm_m_s": {"300 K": [0.012, 0.12, 1.2, 9.9], "600 K": [0.0077, 0.077, 0.76, 6.5], "900 K": [0.0054, 0.053, 0.53, 4.7]}, "conductivity_over_relaxation_time_by_axis_1e18_per_ohm_m_s": {"best conducting": {"300 K": [0.022, 0.22, 2.2, 18], "600 K": [0.014, 0.14, 1.4, 12], "900 K": [0.0092, 0.092, 0.91, 7.9]}, "second": {"300 K": [0.01, 0.1, 0.98, 7.8], "600 K": [0.0061, 0.061, 0.6, 5.0], "900 K": [0.0041, 0.041, 0.4, 3.5]}, "third": {"300 K": [0.0048, 0.047, 0.46, 3.7], "600 K": [0.0032, 0.032, 0.32, 2.9], "900 K": [0.0028, 0.028, 0.27, 2.6]}}, "fermi_level_below_the_valence_band_top_eV": {"300 K": [-0.14, -0.08, -0.02, 0.06], "600 K": [-0.35, -0.23, -0.11, 0.02], "900 K": [-0.58, -0.4, -0.22, -0.03]}, "conductivity_mass_in_electron_masses": {"300 K": [2.3, 2.3, 2.3, 2.9], "600 K": [3.6, 3.7, 3.7, 4.3], "900 K": [5.3, 5.3, 5.3, 6.0]}, "seebeck_mass_in_electron_masses": {"300 K": [4.5, 4.5, 4.5, 4.1], "600 K": [3.7, 3.7, 3.7, 3.4], "900 K": [3.3, 3.3, 3.2, 3.0]}, "highest_power_factor_over_relaxation_time_1e10_W_per_m_K2_s": {"300 K": 15, "600 K": 17, "900 K": 17}, "doping_at_that_power_factor_per_cm3": {"300 K": 5e+20, "600 K": 7e+20, "900 K": 1e+21}, "seebeck_coefficient_at_that_power_factor_microvolt_per_K": {"300 K": 170, "600 K": 193, "900 K": 196}, "gap_of_these_bands_eV": 3.95}, "structure": {"cell": {"a": 9.727, "b": 12.738, "c": 4.891, "beta": 119.86}, "sites": [["Zn", "4b", 0, 0.1089, 0], ["Zn", "4b", 0.02, 0.363, 0.9976], ["Zn", "4b", 0.1911, 0.2493, 0.6926], ["B", "4b", 0.3603, 0.287, 0.3623], ["P", "2a", 0.1953, 0, 0.6937], ["P", "2a", 0.6498, 0, 0.6013], ["O", "2a", 0.0482, 0, 0.3604], ["O", "2a", 0.1471, 0, 0.95], ["O", "2a", 0.5678, 0, 0.2373], ["O", "2a", 0.8303, 0, 0.7387], ["O", "4b", 0.0996, 0.4003, 0.7034], ["O", "4b", 0.2087, 0.2825, 0.3156], ["O", "4b", 0.2918, 0.1005, 0.7286], ["O", "4b", 0.3864, 0.2798, 0.1091], ["O", "4b", 0.4886, 0.294, 0.6638]], "relaxed_in": "r²SCAN", "starting_structure": "a measured one from the Crystallography Open Database"}, "ground_state": {"method": "r²SCAN", "program": "dft", "energy_above_hull_meV_per_atom": 5, "magnetic_order": "none"}, "notes_on_the_results": {"notes": ["The bands have a gap of 3.95 eV, against a gap of 3.95 eV without spin–orbit coupling.", "Within 0.3 eV of their top, the valence bands have maxima at a point near k = (0.3, 0, 0.24) (2 valleys), at a point near k = (0.53, 0, −0.14) (2 valleys, 0.03 eV lower), at a point near k = (0.18, 0.02, 0.04) (2 valleys, 0.17 eV lower) and at the zone-boundary point k = (0, 0, 0.5) (one valley, 0.21 eV lower). Here k is in the reciprocal axes of the conventional cell. Valleys with a barrier of under 15 meV between them count as one."], "on_the_method": {"known_error": "In our only tests with gaps over 1 eV in r²SCAN, on three oxides and TiCoSb, whose gaps reach 2.2 eV, it fell short of all 14 measured coefficients, typically by a third."}}, "run_times": {"this_property": ["r²SCAN+SOC single point with band energies, 3 runs (24 atoms, 45 k-points): from 55 s (bands at 39 k-points) to 2.5 min (bands at 181 k-points) on 16 vCPUs (AMD EPYC), summing to 4.5 min.", "BoltzTraP2, band interpolation and Boltzmann transport (24 atoms, 26 bands, 238 irreducible k-points): 12 s on 4 vCPUs (AMD EPYC).", "BoltzTraP2, band interpolation and search for valleys (24 atoms, 26 bands, 238 irreducible k-points): 5 s on 4 vCPUs (AMD EPYC).", "Together these used 74 vCPU-minutes."]}}